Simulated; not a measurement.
{"property": "capture of carriers at a defect's level", "host": "silicon", "formula": "Si", "space_group": "Fd-3m", "defect": "an interstitial Ge", "symbol": "Ge_i", "level": "(0/-1)", "series": ["Capture at the levels of Ge_i in silicon", "Capture at the (0/-1) level of Ge_i in silicon, alone and with a neighbouring defect", "Capture at the (0/-1) level of interstitials in silicon", "Capture at the (0/-1) level of interstitial Ge, in several hosts"], "method": "Every value is calculated by DFT, and not measured, in our plane-wave PAW DFT code. Each is under its method's name: the screened hybrid HSE06; DD-r²SCAN, which is r²SCAN with a share of 1/ε∞ = 0.089 of unscreened exact exchange; the middle-range hybrid HISS; or plain r²SCAN, whose gap is too narrow. The cell has 216 sites, on r²SCAN's lattice, with a shifted 2×2×2 k-mesh and smooth cutoffs centred on 300 eV (HSE06 and HISS) and 360 eV (DD-r²SCAN and r²SCAN). Each charge's start came from a search of many sites, shapes and spins in r²SCAN and HSE06. HSE06 relaxed those starts. To find two states that a downhill path joins, one charge's structure is then given the other charge and relaxed. Each method relaxed both states at those spins, and followed each along the line through the minima, with closed shells kept unpolarised. Lower electronic states were searched for at both minima's structures, and not at the other points. The points take a looser SCF tolerance than the default, which moved a test's energy by under 0.2 meV. Where the carrier leaves its orbital on the defect, the difference of the two curves is extended as a straight line. Levels have Kumagai and Oba's correction (Phys. Rev. B 89, 195205), and count from that method's own band edges. Cross-sections follow Alkauskas, Yan and Van de Walle (Phys. Rev. B 90, 075202), on each method's anharmonic curves. All take HSE06's electron–phonon coupling with the bands within 26 meV of the edge, uncorrected for the cell's charge, and a point charge's Sommerfeld factor at HSE06's harmonic mean mass. That analysis is by our own code. There is no spin–orbit coupling, dispersion term, vibrational entropy or narrowing of the gap by vibrations.", "lab_check": {"result": "This kind missed most of the marks that were set before it was compared with measurements. Only its levels passed. The figures are HSE06's, mostly for Si, Ge and GaN, and no gate oxide or silicon nitride was checked.", "levels": "Passed in HSE06 and DD-r²SCAN, and missed in the other two. 55 of 57 were found, and missed by 0.13 eV on average (10% of the gap), and by up to 0.67. DD-r²SCAN's missed by 0.13, HISS's by 0.18 and r²SCAN's by 0.28. Differences within a host missed by 0.14 eV, which is 90% of their mean size, though those over 0.2 eV had the right sign in 93% of pairs. The only three in oxides (Ga₂O₃ and ZnO) were all about 0.4 eV too shallow (34 to 71% of their depth). HSE06's gaps of GaN and AlN are 8% too narrow, and the other hybrids' 5 to 16% too wide. Oxides' gaps may be further off.", "relaxation_energies": "Missed. 20 were too large by 0.17 eV on average (53% of the measured mean), as an offset and not a factor, and the other hybrids' were larger still. In GaN about 0.07 eV of that comes from how the measured ones are defined. Changes within a host were good to 28%, and those over 0.1 eV had the right sign in 96% of pairs. Ten phonon energies were 37% too low, largely as they leave out the ions beyond the cell.", "light": "Missed. All 16 energies were too low, by 0.45 eV on average (17%; DD-r²SCAN's missed by 12% and HISS's by 11%) and by up to 1.3 in ZnO, though changes over 0.2 eV within a host all had the right sign. Ten widths in GaN were within 11% on average, but their order was unreliable.", "cross_sections": "Missed badly. 30 of 44 got a value. The 16 that release under three times their relaxation energy were off by a median factor of 10, and by up to 10⁵. The other 14 were off by a median factor of about 6,000, and by up to 10¹⁰ or more, nearly all too low, as were all 7 at attractive centres.", "barriers": "Missed. The cross-sections' own had a value for only 11, which missed by 0.02 eV on average, or as much as their size. Of the 16 classical barriers on the curves, 8 were under 0.1 eV, and the rest were 0.12 to 2.3 eV. So a high barrier or a small cross-section here doesn't show that the real capture is slow."}, "known_error": "A random sample, of 69 levels of 25 defects, was repeated in HSE06 in a cell about twice as large, at one k-point. In gaps over 2 eV the levels moved by 0.3% of the gap on average, the relaxation energies by 1.5% of their mean and the barriers by 5% of theirs. In narrower gaps those were 1.3%, 7% and 27%, the last mostly in a few cases. Cross-sections typically moved under twofold, but at worst by over 10⁵ (in Ge). By the later, fuller set of those repeats, about one in nine distances between the minima, and one in seven Huang–Rhys factors, moved by 10% or more. Searching 26 crossings in all coordinates changed their barriers by about 20% of their mean, and lowered 5 by over 0.1 eV. In a small cell, VASP's HSE06 repeated 172 sums of the two relaxation energies to 0.3% of their mean in the wider gaps, and to 0.5% in the narrower. In one more it ended in another electronic state, and was 55% higher. A barrier that rests on an extended curve is rough. Searching 47 defects again, with three times the random moves, found a state that was over 0.1 eV lower at 5 of their 154 stable charges (3%), all in oxides.", "definitions": "Q is the mass-weighted distance along the straight line from the higher charge's minimum (x = 0) to the lower's (x = 1). A charge's relaxation energy is its energy at the other's structure above its own minimum. Its phonon energy is from the cell's curvature along Q about that minimum, and its Huang–Rhys factor counts the phonons in its relaxation. A barrier on the curves is the least classical energy at which the two states meet, with the carrier at its band's edge. Tunnelling or a crossing off the line can make a real activation energy far lower, and a repulsive centre's field adds to it. Marcus's is (released − λ)²/4λ, for the mean relaxation energy λ, where the two are within twofold. A capture is inverted if it releases more than the final charge's relaxation energy. Light's energies are vertical ones, between the level and that band's edge. They're given where they lie in the gap and both charges keep the carrier on the defect, and don't show that it glows. A width is at half height, for a Gaussian. It takes one vibration along the line for all those in the cell, and so is narrower than they would give wherever soft and stiff ones both take part. A cross-section is for direct capture by many phonons alone, into one final structure, and is the coefficient over √(3kT/m), with the density-of-states mass. It leaves out capture through excited or hydrogen-like states, other vibrations, Auger capture and light, so a real one can be far larger. The carrier is taken to be in its band, though many oxides trap holes by themselves. A host's atom between the sites, with an empty site beside it, has sometimes just swung aside by about 1 Å, with its bonds whole. A small v is a vacancy.", "notes_with_values_in_HSE06_unless_they_name_another_method": ["Some of these results are doubtful; see the notes after them."], "band_gap_eV": {"HSE06": 1.14, "DD-r²SCAN": 1.15, "HISS": 1.42, "r²SCAN": 0.77}, "level_above_valence_band_eV": {"HSE06": 1.14, "DD-r²SCAN": 1.07, "HISS": 1.39, "r²SCAN": 0.82}, "distance_between_the_minima_u½Å": {"HSE06": 1.07, "DD-r²SCAN": 1.17, "HISS": 1.07, "r²SCAN": 1.11}, "longest_move_of_an_atom_Å": {"HSE06": 0.07, "DD-r²SCAN": 0.08, "HISS": 0.07, "r²SCAN": 0.07}, "states": [{"charge": 0, "net_spin_μB": 0, "structure_in_HSE06": "One Si lies between the sites, with 6 Si at 2.32 to 2.91 Å and 1 Ge at 2.46 Å. One Ge lies between the sites, with 7 Si at 2.37 to 2.88 Å. A 4-fold site of Si is empty, 1.40 Å from the Si and 1.45 Å from the Ge. Those two atoms are 2.46 Å apart.", "relaxation_energy_eV": {"HSE06": 0.06, "DD-r²SCAN": 0.06, "HISS": 0.06, "r²SCAN": 0.05}, "phonon_energy_meV": {"HSE06": 20, "DD-r²SCAN": 19, "HISS": 22, "r²SCAN": 19}, "Huang_Rhys_factor": {"HSE06": 2.8, "DD-r²SCAN": 3.2, "HISS": 3.0, "r²SCAN": 2.7}}, {"charge": -1, "net_spin_μB": 1, "structure_in_HSE06": "One Si lies between the sites, with 6 Si at 2.29 to 2.95 Å and 1 Ge at 2.50 Å. One Ge lies between the sites, with 7 Si at 2.34 to 2.93 Å. A 4-fold site of Si is empty, 1.40 Å from the Si and 1.43 Å from the Ge. Those two atoms are 2.50 Å apart.", "relaxation_energy_eV": {"HSE06": 0.05, "DD-r²SCAN": 0.06, "HISS": 0.06, "r²SCAN": 0.05}, "phonon_energy_meV": {"HSE06": 20, "DD-r²SCAN": 19, "HISS": 21, "r²SCAN": 18}, "Huang_Rhys_factor": {"HSE06": 2.6, "DD-r²SCAN": 3.0, "HISS": 2.8, "r²SCAN": 2.6}}], "electron_capture": {"reaction": "Ge_i(0) + e⁻ → Ge_i(-1)", "centre": "neutral", "energy_released_eV": {"HSE06": 0.0, "DD-r²SCAN": 0.07, "HISS": 0.03, "r²SCAN": -0.05}, "barrier_rests_on_an_extended_curve_in": "DD-r²SCAN", "barrier_on_the_curves_eV": {"HSE06": 0.02, "DD-r²SCAN": 0.0, "HISS": 0.0, "r²SCAN": 0.05}, "Marcus's_barrier_eV": {"HSE06": 0.02, "DD-r²SCAN": 0.0, "HISS": 0.0, "r²SCAN": 0.05}, "absorbed_light_that_frees_the_carrier_eV": {"HSE06": 0.05, "DD-r²SCAN": 0.14, "HISS": 0.09}, "direct_multiphonon_cross_section_at_300_K_cm²": {"HSE06": 2.9e-15, "r²SCAN": 3.2e-15}, "in_HSE06": {"coupling_eV_per_u½Å": 0.033, "coupling_taken_at": "Ge_i(0)", "Sommerfeld_factor_at_300_K": 1.0, "coefficient_at_300_K_cm³_per_s": 6.1e-08, "cross_section_cm²": {"150 K": 3.5e-15, "450 K": 2.4e-15}, "its_activation_energy_near_300_K_eV": -0.01}}, "hole_capture": {"reaction": "Ge_i(-1) + h⁺ → Ge_i(0)", "centre": "attractive", "energy_released_eV": {"HSE06": 1.14, "DD-r²SCAN": 1.07, "HISS": 1.39, "r²SCAN": 0.82}, "barrier_rests_on_an_extended_curve_in": "DD-r²SCAN and r²SCAN", "barrier_on_the_curves_eV": {"HSE06": "over 2.5", "DD-r²SCAN": "over 2.5", "HISS": "over 2.5", "r²SCAN": "over 2.5"}, "Marcus's_barrier_eV": {"HSE06": "over 2.5", "DD-r²SCAN": "over 2.5", "HISS": "over 2.5", "r²SCAN": "over 2.5"}, "emitted_light_eV": {"HSE06": 1.09, "DD-r²SCAN": 1.01, "HISS": 1.32, "r²SCAN": 0.77}, "its_width_at_0_K_eV": {"HSE06": 0.08, "DD-r²SCAN": 0.08, "HISS": 0.09, "r²SCAN": 0.07}, "absorbed_light_that_frees_the_carrier_eV": {"DD-r²SCAN": 1.13}, "doubts_on_the_cross_section": "In HSE06 the capture releases over three times its relaxation energy, where one vibration gives far too little, and other routes usually take over. The coupling along the line is very weak, as it is where symmetry forbids it, so other vibrations, or a band just past the edge, may carry the capture. An attractive centre often captures much faster through its hydrogen-like states.", "direct_multiphonon_cross_section_at_300_K_cm²": {"HSE06": "under 1e-24", "DD-r²SCAN": "under 1e-24", "HISS": "under 1e-24", "r²SCAN": "under 1e-24"}, "in_HSE06": {"coupling_eV_per_u½Å": 0.0003, "coupling_taken_at": "Ge_i(0)", "Sommerfeld_factor_at_300_K": 6.9}}, "agreement_between_methods": {"the_level_lies": {"outside the gap": "HSE06 and r²SCAN", "in the gap's upper half": "DD-r²SCAN and HISS"}, "the_lower_barrier_on_the_curves_is": {"the electron's": "HSE06, DD-r²SCAN, HISS and r²SCAN"}, "the_electron's_capture_is": {"not inverted": "HSE06, HISS and r²SCAN", "inverted": "DD-r²SCAN"}, "the_hole's_capture_is": {"inverted": "HSE06, DD-r²SCAN, HISS and r²SCAN"}, "range_of_λ_among_the_hybrids_as_percent_of_its_mean": 14}, "atoms_in_HSE06": {"orbital_that_takes_the_carrier": "By Löwdin's projections at x = 0.5 and one k-point, which can make like atoms differ, it has 18% on Ge1 (mostly p) and 14% on Si1 (mostly p), and 16% on the half of the atoms that is furthest from the defect.", "bonds_and_near_distances_that_change_most_Å_from_0_to_-1": ["Si1–Ge1 2.463 → 2.504", "Si3–Ge1 2.374 → 2.336", "Si2–Si1 2.323 → 2.287", "Si4–Ge1 2.554 → 2.524", "Si5–Ge1 2.554 → 2.524", "Si4–Si1 2.486 → 2.462"], "columns": "atom | place at x = 0, in Å from the defect's middle | move to x = 1, in Å | moments at x = 0 and 1, in μB", "nearest_atoms": ["Ge1 | 0.88 -0.88 0.23 | 0.01 -0.01 -0.07 | 0.00 0.13", "Si1 | -0.86 0.86 0.25 | -0.02 0.02 -0.06 | 0.00 0.12", "Si2 | -1.47 1.47 -1.91 | -0.01 0.01 -0.03 | 0.00 0.03", "Si3 | 1.50 -1.50 -1.98 | 0.00 0.00 -0.03 | 0.00 0.02", "Si4 | -1.50 -1.42 0.99 | 0.04 0.04 -0.03 | 0.00 0.03", "Si5 | 1.42 1.50 0.99 | -0.04 -0.04 -0.03 | 0.00 0.03", "Si6 | 2.82 -2.82 -0.55 | -0.01 0.01 0.00 | 0.00 0.01", "Si7 | -2.82 2.82 -0.53 | 0.01 -0.01 0.00 | 0.00 0.01", "Si8 | 0.01 -2.74 2.26 | -0.02 0.01 0.01 | 0.00 0.03", "Si9 | 2.74 -0.01 2.26 | -0.01 0.02 0.01 | 0.00 0.03", "Si10 | -2.79 0.06 2.28 | 0.01 -0.02 0.00 | 0.00 0.03", "Si11 | -0.06 2.79 2.28 | 0.02 -0.01 0.00 | 0.00 0.03"]}, "curves_in_HSE06": {"columns": "x | Q in u½Å | the cell's energy in eV above its own minimum, of Ge_i(0) | of Ge_i(-1). Brackets mark a point that the curve leaves out, as one charge's electrons are changing their state there or before it, and a dash one that wasn't obtained.", "points": ["-6.92 | -7.44 | 2.596 | –", "-5.06 | -5.43 | 1.397 | –", "-3.30 | -3.54 | 0.597 | (0.779)", "-1.59 | -1.70 | 0.139 | (0.330)", "0.00 | 0.00 | 0.000 | 0.052", "0.25 | 0.27 | 0.004 | 0.030", "0.50 | 0.54 | 0.014 | 0.013", "0.75 | 0.81 | 0.032 | 0.003", "1.00 | 1.07 | 0.057 | 0.000", "2.61 | 2.80 | 0.388 | 0.147", "4.24 | 4.55 | 1.033 | 0.613", "5.84 | 6.27 | 1.987 | 1.412", "7.48 | 8.04 | 3.318 | 2.614"]}, "host_crystal": {"primitive_cell_Å": ["0.0000 2.7221 -2.7221", "-2.7221 -2.7221 0.0000", "0.0000 2.7221 2.7221"], "supercell_matrix": [[-3, -6, -3], [-3, 0, 3], [-3, 0, -3]], "nearest_image_Å": 16.3, "means_over_directions_in_HSE06": {"optical_permittivity": 11.22, "static_permittivity": 11.2}, "masses_of_one_band_and_valley_in_HSE06": {"electron": {"density_of_states": 0.32, "harmonic_mean": 0.26}, "hole": {"density_of_states": 0.57, "harmonic_mean": 0.22}}}, "notes_on_the_results": {"notes_with_values_in_HSE06_unless_they_name_another_method": ["In HSE06 and r²SCAN the level lies outside the gap, so one of the two charges would give up its carrier to a band."]}, "run_times": ["HSE06 relaxation and search for lower electronic states in our DFT code, 3 runs (217 atoms): 26 to 37 s each on one H100.", "HSE06 in our DFT code: both charges' relaxations, the points of both curves, and the searches for lower electronic states (217 atoms): 252 s on one H100.", "HSE06 relaxation of the perfect supercell, and band edges in the primitive cell, in our DFT code (216 atoms): 23 s on one H200.", "HSE06 electron–phonon couplings with the band edges in our DFT code (217 atoms): 232 s on one H100.", "DD-r²SCAN in our DFT code: both charges' relaxations, the points of both curves, and the searches for lower electronic states (217 atoms): 459 s on one H100.", "DD-r²SCAN relaxation of the perfect supercell, and band edges in the primitive cell, in our DFT code (216 atoms): 19 s on one H200.", "HISS in our DFT code: both charges' relaxations, the points of both curves, and the searches for lower electronic states (217 atoms): 278 s on one H100.", "HISS relaxation of the perfect supercell, and band edges in the primitive cell, in our DFT code (216 atoms): 29 s on one H100.", "r²SCAN in our DFT code: both charges' relaxations, the points of both curves, and the searches for lower electronic states (217 atoms): 1,859 s on 32 vCPUs (AMD EPYC).", "r²SCAN relaxation of the perfect supercell, and band edges in the primitive cell, in our DFT code (216 atoms): 34 s on 32 vCPUs (AMD EPYC)."]}